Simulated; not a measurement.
{"title": "F* + H* → HF(g), at the two atoms of one dimer (Si–F and Si–H) on otherwise H-covered 3C-SiC(001)-2×1", "sort": "recombinative desorption", "process": "epitaxy on 3C-SiC from the vapour, or its doping, pretreatment or contamination", "equation": "F* + H* → HF(g)", "surface": "H-covered 3C-SiC(001)-2×1: rows of dimers, eight to a cell, on the face that ends in Si. Each dangling bond bears H, except at the reacting site. The site is the two atoms of one dimer (Si and Si), of which the first bears F and the second H. In the equation, * marks a group on the surface.", "series": [{"series": "recombinative desorption, as the crystal changes (reaction: F* + H* → HF(g); face: (001)-2×1; cover of the other sites: H; site: the two atoms of one dimer)", "what_changes": "the crystal", "here": "3C-SiC, at the two atoms of one dimer (Si–F and Si–H)"}, {"series": "recombinative desorption, as the reaction changes (crystal: 3C-SiC; face: (001)-2×1; cover of the other sites: H; site: the two atoms of one dimer)", "what_changes": "the reaction", "here": "F* + H* → HF(g), at the two atoms of one dimer (Si–F and Si–H)"}], "method": {"slab": "The slab has 7 atomic layers, and was built at the bulk's r²SCAN+rVV10 lattice constants. Its lowest two layers are held, as is the underside's ending of H on dimers. The top's reconstruction and cover were chosen, and weren't tested against others. For this record DFT relaxed all but the 48 held atoms of the slab's 144 (Si₆₄C₄₈H₃₁F), in a periodic cell of 12.31 by 12.31 Å at 90° (1.52 nm²) that is 25 Å high.", "dft": "Plane-wave PAW DFT in our DFT code, with a cutoff of 570 eV (around which the plane waves fade out), a 2×2 mesh of k-points shifted from Γ by 0.5 and 0.5 of a step, Gaussian smearing of 0.02 eV and a dipole correction. Each gas is one molecule in a box, at the same cutoff. Structures were converged on r²SCAN+rVV10's own forces, to 0.03 eV/Å unless a doubt says otherwise, by our optimiser, in which a learned potential only chooses the next point. Each energy is then a single point with a search for lower electronic states, magnetic ones included. The values in HSE06-D3(BJ), rev-vdW-DF2 and RPBE are such single points on r²SCAN+rVV10's structures, and not those methods' own minima or saddles. RPBE has no dispersion term, so can put a state that dispersion binds, as it does a large adsorbed molecule, far too high.", "search": "Paths were searched with the potential PET-MAD (PET-MAD-S 1.6, learned from r²SCAN without spin), with D3(BJ) added. From 3 choices of reacting atoms it relaxed 95 poses with the bonds half made, tried to climb from 3 of them to saddles, and drove the bonds from 10 other starts, and found 10 paths, repeats included. 2 of the lowest paths were then tried in DFT. The record gives one that runs downhill from the gas if there is one, and otherwise the lowest, preferring those without side reactions. A lower path, or another reaction altogether, may exist.", "zero_point_terms": "They are harmonic, from the vibrations of 10 atoms at and around the reacting bonds, with all the others held. Each is for r²SCAN+rVV10's own states, and needn't suit a method whose value is between others.", "warnings": "The optimiser's points go through the program's interface for dynamics, which can warn of a trajectory's energy whenever the search jumps to an unrelated structure. A real change of electronic state at a given structure shows against its single point, and is then listed as a doubt."}, "known_errors": ["This sort of step missed our check against measurements. Against 6 measured barriers to the desorption of H₂ from Si, Ge and diamond, and of HCl and HBr from Ge, with zero-point terms added and the lowest of our mechanisms for each, r²SCAN+rVV10 was off by 0.33 eV on average (15% of their mean size), and too high in 4. On the same structures the error was 0.34 eV (15%) in HSE06-D3(BJ), 0.43 eV (19%) in rev-vdW-DF2, 0.49 eV (21%) in RPBE. Of 8 differences over 0.3 eV between those cases, r²SCAN+rVV10 had the right sign in 8, and was off by 0.63 eV (39%) on average. Most of the references rest on desorption peaks with an assumed prefactor, and are uncertain by about 15%. The largest misses, on diamond, are each for one mechanism. ", "In 94 random steps of this kind, a second search with two to four times the tries found a path more than 0.1 eV lower, or one with no barrier, in 6, where barriers averaged 1.0 eV. Six slower ones hadn't ended, and neither search can find a mechanism that wasn't among its routes.", "On our structures, mostly of non-metals, VASP's single points repeated 133 of r²SCAN+rVV10's barriers to 0.008 eV on average (1% of their mean size), and 159 reaction energies to 0.012 eV (1%). A finer k-mesh moved such values by under 0.01 eV on average (under 1%), and by 0.17 eV at most.", "Energies are electronic ones, extrapolated to no smearing, with no zero-point, thermal or entropy terms and no spin–orbit coupling. They hold for this slab and coverage, and the slab's size wasn't varied for this case."], "reacting_bonds": {"site_and_mechanism": "the two groups join and leave", "bonds_to_form": ["F143–H144"], "bonds_to_break": ["Si12–H144"], "pairs_that_the_search_drew_together": ["Si11–H144"], "bonds_free_to_break_or_stay": ["Si11–F143"]}, "outcome": "No saddle was found. The atoms were dragged into the product's bonding, and fell out of it when they were let go. So as far as it was followed, the step needs only the rise to the products apart. The rest of the way to the gas wasn't calculated.", "values": [{"quantity": "rise with no saddle", "definition": "The energy of the products apart less that of the surface before the step. r²SCAN+rVV10 found no saddle on the way. The other methods didn't test for one.", "eV": {"r²SCAN+rVV10": 4.41, "HSE06-D3(BJ)": 4.33, "rev-vdW-DF2": 3.98, "RPBE": 3.64}, "agreement": "The slab's 3 methods with dispersion span 0.43 eV, or 10% of r²SCAN+rVV10's value.", "zero_point_term_to_add_eV": {"r²SCAN+rVV10": -0.08}}, {"quantity": "reaction energy", "definition": "The energy of the products apart less that of the surface before the step. It's negative where the step releases energy. The surface after is the lowest of 3 relaxed forms.", "eV": {"r²SCAN+rVV10": 4.41, "HSE06-D3(BJ)": 4.33, "rev-vdW-DF2": 3.98, "RPBE": 3.64}, "agreement": "The slab's 3 methods with dispersion agree on the sign, and span 0.43 eV, or 10% of r²SCAN+rVV10's value. RPBE, without dispersion, has the same sign as r²SCAN+rVV10.", "zero_point_term_to_add_eV": {"r²SCAN+rVV10": -0.08}}], "notes": ["HSE06-D3(BJ)'s values are less sure, since the program warned of the surface after the step (dispersion reference change)."], "states": {"about": "All of these are r²SCAN+rVV10's, unless a key names another method. An atom's number is its place in the cell, and a bonded neighbour is any atom within about 1.3 times the sum of the covalent radii, which at a saddle can be a mere contact. Energies count from the surface before the step, with any arriving gas far away. Stiff vibrations are the harmonic ones above 1300 cm⁻¹, of the atoms around the reacting bonds alone. Bader's charges are left out where their basins were doubtful, and on a slab with covalent bonds between like atoms, where their signs can mislead. Löwdin's are on another scale, and are too positive by the electrons that their orbitals miss, as their mean shows. A slab's gap and edges are those of the whole thin slab at its k-points, surface states and underside included, so they aren't the material's own. Those points omit Γ, so they can overstate even the slab's gap, and serve only to compare states. Where a molecule has no bound empty level, its LUMO is a state of its box. The dipole is the whole cell's, and is positive where its positive end is on top.", "in_order": [{"state": "the surface before the step", "is": "a minimum", "energy_eV": 0.0, "lengths_Å": {"F143–H144": 3.79, "Si12–H144": 1.48, "Si11–H144": 3.35, "Si11–F143": 1.6}, "stiff_vibrations_per_cm": [2204], "bonded_neighbours_Å": {"Si11": "F143 1.60, C23 1.87, C27 1.87, Si12 2.36", "Si12": "H144 1.48, C28 1.89, C24 1.89, Si11 2.36", "F143": "Si11 1.60", "H144": "Si12 1.48"}, "loewdin_charges_e": {"Si11": 1.12, "Si12": 0.62, "F143": -0.47, "H144": -0.07, "mean of all atoms": 0.04}, "gap_eV": {"r²SCAN+rVV10": 2.49, "HSE06-D3(BJ)": 3.04}, "band_edges_from_the_vacuum_eV": {"r²SCAN+rVV10": {"highest_filled": -5.62, "lowest_empty": -3.13}, "HSE06-D3(BJ)": {"highest_filled": -5.95, "lowest_empty": -2.92}}, "dipole_e_Å": 0.03}, {"state": "the path's start", "is": "a minimum", "energy_eV": 0.0, "lengths_Å": {"F143–H144": 3.79, "Si12–H144": 1.49, "Si11–H144": 3.34, "Si11–F143": 1.6}}, {"state": "the path's end", "is": "no minimum, but the point to which the atoms were dragged", "energy_eV": 4.2, "lengths_Å": {"F143–H144": 0.93, "Si12–H144": 3.5, "Si11–H144": 3.63, "Si11–F143": 3.7}}, {"state": "the surface after the step", "is": "a minimum", "bonded_neighbours_Å": {"Si11": "C27 1.83, C23 1.83, Si12 2.37", "Si12": "C28 1.99, C24 1.99, Si11 2.37"}, "loewdin_charges_e": {"Si11": 0.81, "Si12": 0.19, "mean of all atoms": 0.04}, "gap_eV": {"r²SCAN+rVV10": 1.06, "HSE06-D3(BJ)": 1.6}, "band_edges_from_the_vacuum_eV": {"r²SCAN+rVV10": {"highest_filled": -4.86, "lowest_empty": -3.8}, "HSE06-D3(BJ)": {"highest_filled": -5.12, "lowest_empty": -3.51}}, "dipole_e_Å": 0.03}, {"state": "the leaving gas", "is": "a molecule of HF", "lengths_Å": {"F143–H144": 0.92}, "stiff_vibrations_per_cm": [4095], "bonded_neighbours_Å": {"F143": "H144 0.92", "H144": "F143 0.92"}, "loewdin_charges_e": {"F143": -0.46, "H144": 0.53, "mean of all atoms": 0.04}, "homo_lumo_gap_eV": {"r²SCAN+rVV10": 9.73, "HSE06-D3(BJ)": 10.74}}]}, "structures": {"about": "Positions in Å of the reacting groups and the atoms that hold them, with the vacuum along +z. The slab is periodic in its plane, so two bonded atoms may be printed a cell apart. The minima and saddles are r²SCAN+rVV10's.", "the path's start": "Si11 6.53 6.16 13.76; Si12 8.90 6.16 13.79; C23 6.17 4.62 12.77; C24 9.22 4.61 12.76; C27 6.17 7.69 12.77; C28 9.22 7.70 12.76; F143 5.81 6.16 15.19; H144 9.60 6.16 15.10", "the surface after the step": "Si11 6.75 6.16 13.52; Si12 9.07 6.16 14.00; C23 6.16 4.60 12.76; C24 9.21 4.60 12.76; C27 6.16 7.71 12.76; C28 9.21 7.71 12.76"}, "run_times": ["relaxations with the learned potential PET-MAD and D3(BJ) (144 atoms): 33 s on 8 vCPUs (AMD EPYC).", "search for the step's paths with the learned potential PET-MAD and D3(BJ) (144 atoms): 4,616 s on 16 vCPUs (AMD EPYC).", "r²SCAN+rVV10 relaxation in our DFT code, with the learned potential PET-MAD choosing the steps, 4 runs (142 to 144 atoms): 75 to 161 s each on 16 vCPUs (AMD EPYC, Intel Xeon).", "r²SCAN+rVV10 single point in our DFT code, with a search for lower electronic states, 7 runs (142 to 144 atoms): 120 to 811 s each on 16 vCPUs (AMD EPYC, AMD EPYC 9755, Intel Xeon).", "r²SCAN+rVV10 search for saddles and their ends in our DFT code, with the learned potential PET-MAD choosing the steps (144 atoms): 7,101 s on 16 vCPUs (Intel Xeon).", "r²SCAN+rVV10 relaxation of a molecule in our DFT code, with the learned potential PET-MAD choosing the steps (2 atoms): 18 s on 8 vCPUs (Intel Xeon).", "r²SCAN+rVV10 single point of a molecule in our DFT code, with a search for lower electronic states (2 atoms): 22 s on 8 vCPUs (Intel Xeon).", "rev-vdW-DF2 single point of a molecule in our DFT code, with a search for lower electronic states (2 atoms): 17 s on 8 vCPUs (Intel Xeon).", "RPBE single point of a molecule in our DFT code, with a search for lower electronic states (2 atoms): 9 s on 8 vCPUs (Intel Xeon).", "HSE06-D3(BJ) single point of a molecule in our DFT code, with a search for lower electronic states (2 atoms): 17 s on 8 vCPUs (Intel Xeon).", "rev-vdW-DF2 single point in our DFT code, with a search for lower electronic states, 2 runs (142 to 144 atoms): 149 to 169 s each on 16 vCPUs (AMD EPYC 9755, Intel Xeon).", "RPBE single point in our DFT code, with a search for lower electronic states, 2 runs (142 to 144 atoms): 68 to 106 s each on 16 vCPUs (AMD EPYC).", "HSE06-D3(BJ) single point in our DFT code, with a search for lower electronic states, 2 runs (142 to 144 atoms): 22 s each on one H100.", "r²SCAN+rVV10 force constants by finite differences in our DFT code, 2 runs (142 to 144 atoms): 584 to 1,609 s each on 16 vCPUs (AMD EPYC, Intel Xeon).", "r²SCAN+rVV10 force constants by finite differences in our DFT code (2 atoms): 44 s on 8 vCPUs (Intel Xeon)."]}